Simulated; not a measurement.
{"formula": "NbSe2", "space_group": "P6_3/mmc", "property": "thermal expansion", "method": {"name": "the quasi-harmonic approximation to first order (Grüneisen's relation), by finite displacements in r²SCAN+rVV10", "program": "The DFT code for the forces and stresses, with our own scripts for the phonons and their sums", "known_error": "In our test of r²SCAN+rVV10 on four simple layered crystals, none of them a halide, a metal or a magnet, the mean coefficient was up to 15% from the measured one, and an axis's up to a third."}, "notes": ["The phonons are frozen waves at the 4 distinct wavevectors of a superlattice 12.8 Å across, in supercells of up to 24 atoms, with the crystal pulled and pushed by up to 0.8%. The modes that bend and part the layers lie in a small part of the zone, so our own scripts interpolate the force constants to a dense mesh, leaving out the long-range field of any polar mode.", "The modes and the stiffness are kept as at 0 K, so above 300 K a real crystal's coefficient usually rises further than these do.", "The full quasi-harmonic approximation, which lets the crystal soften as it swells, is no surer than the first order. Here the full approximation takes each frequency as a straight line in the strain. In our test on seven cubic crystals, a fifth to a third of its rise over the first-order value came from that simplification.", "The listed modes are at the volume of 0 K, and their Grüneisen parameters are for pressure from all sides. A single mode's is less sure than a group's, above all at a low frequency.", "In a metal the axes are much less sure than their mean.", "Left out are defects, melting and other changes of phase, and any anharmonicity beyond the modes' shift with strain.", "The spins are held in their order of 0 K at every temperature, so the change of volume as that order is lost, as in Invar, is left out too, as is their heat capacity.", "Heat's excitation of an ion's low-lying d or f levels isn't calculated, so where such levels are unequally filled the axes can be far off.", "In our test of r²SCAN on magnetic metals, the mean coefficient was 1% too high for Fe, 18% too high for Co, 19% too low for Ni (against values from memory), and 2.4 times the measured one for Cr, which is near its Néel point.", "A mean coefficient is over the directions, and at one temperature unless a range is named. The bulk moduli are Reuss's bound. Those at 0 and 300 K are the static lattice's at those temperatures' volumes, so they have only the softening that comes from swelling. The modes are grouped by frequency, and their Grüneisen parameters are weighted by heat capacity. Those, the thermal pressures and any compliances are at the volume of 0 K with zero-point motion, and the mean coefficient is the thermal pressure over three times the modulus there.", "Wavevectors q are in the reciprocal axes of the conventional cell.", "The remaining notes are on the crystal's structure and ground state.", "r²SCAN+rVV10 can give a metal moments that are too large, or that the real one lacks, and can choose the wrong order."], "caution": "The crystal's structure or ground state is in some doubt; see the notes after the results.", "structure": {"cell": {"a": 3.475, "c": 12.811}, "sites": [["Nb", "2b", 0, 0, 0.25], ["Se", "4f", "1/3", "2/3", 0.12]], "relaxed_in": "r²SCAN+rVV10", "starting_structure": "a measured one from the Crystallography Open Database"}, "values": {"mean_linear_expansion_at_300_K_1e-6_per_K": 8.4, "expansion_by_axis_at_300_K_1e-6_per_K": {"a": 6.6, "b": 6.6, "c": 12.0}, "thermal_pressure_by_axis_at_300_K_MPa_per_K": {"a": 1.4, "b": 1.4, "c": 0.62}, "compliances_at_0_K_per_TPa": {"S11 + S12": 5.16, "S13": -1.38, "S33": 26.0}, "mean_linear_expansion_by_temperature_1e-6_per_K": {"100 K": 6.7, "200 K": 8.2, "300 K": 8.4, "400 K": 8.3, "500 K": 8.1, "700 K": 7.7, "1000 K": 7.0, "1300 K": 6.3}, "mean_linear_expansion_from_300_to_1000_K_1e-6_per_K": 7.8, "fully_quasi_harmonic_expansion_at_300_K_1e-6_per_K": 8.9, "electrons_part_of_expansion_1e-6_per_K": -0.7, "mean_gruneisen_parameter_at_300_K": 0.46, "mean_frequency_by_third_of_the_modes_cm-1": {"lowest": 99, "middle": 176, "highest": 247}, "gruneisen_parameter_by_third_of_the_modes": {"lowest": 0.8, "middle": 0.4, "highest": 0.3}, "part_of_mean_expansion_by_third_of_the_modes_1e-6_per_K": {"lowest": 4.9, "middle": 2.6, "highest": 1.6}, "thermal_pressure_at_300_K_MPa_per_K": 0.82, "zero_point_swelling_percent_of_volume": 0.27, "volume_at_300_K_Å3_per_atom": 22.53, "density_at_300_K_g_per_cm3": 6.16, "static_bulk_modulus_GPa": 33, "bulk_modulus_at_0_K_GPa": 32, "bulk_modulus_at_300_K_GPa": 31, "heat_capacity_at_constant_pressure_at_300_K_J_per_K_mol_atoms": 23.8, "specific_heat_at_300_K_J_per_g_K": 0.284, "electrons_part_of_heat_capacity_J_per_K_mol_atoms": 0.3, "calculated_wavevectors": [{"at": "Γ", "modes_as_cm-1_and_gruneisen_parameter": [[25, 6.1], [25, 6.1], [45, 7.3], [130, 0.5], [130, 0.5], [133, 0.6], [133, 0.6], [223, 0.11], [231, 0.51], [239, 0.33], [239, 0.33], [239, 0.37], [239, 0.37], [289, 0.09], [301, 0.46]]}, {"at": "q = (1/4, 0, 0)", "modes_as_cm-1_and_gruneisen_parameter": [[55, 1.6], [62, 2.4], [72, 0.2], [77, 1.0], [114, -0.2], [117, 0.2], [145, 0.4], [148, 0.6], [165, 0.5], [170, 0.74], [198, 0.22], [199, 0.26], [234, 0.2], [234, 0.24], [257, 0.13], [261, 0.27], [263, 0.22], [269, 0.39]]}, {"at": "M", "modes_as_cm-1_and_gruneisen_parameter": [[102, 0.3], [104, 0.6], [107, 0.8], [111, 1.2], [147, -0.7], [148, -0.6], [157, 0.5], [159, 0.6], [182, 0.59], [184, 0.69], [196, 0.49], [197, 0.56], [225, 0.18], [227, 0.26], [233, 0.38], [235, 0.47], [270, 0.18], [272, 0.2]]}, {"at": "q = (1/4, 1/4, 0)", "modes_as_cm-1_and_gruneisen_parameter": [[100, 1.1], [100, 1.0], [122, 0.1], [122, 0.0], [133, -0.5], [138, 0.0], [170, 0.5], [172, 0.56], [178, 0.41], [186, 0.78], [187, 0.43], [187, 0.45], [225, 0.23], [225, 0.24], [228, 0.4], [228, 0.39], [266, 0.29], [268, 0.32]]}]}, "measured": ["Measured: bulk modulus 41 GPa.", "Measured: density 6.3 g/cm³ (2H).", "Measured: density 6.25 g/cm³.", "Measured: density 6.3 g/cm³ (hexagonal, 298 K).", "Measured: heat capacity 73.52 J/(mol K) (298.15 K).", "Measured: heat capacity 73.52 J/(mol K), or 24.507 J/(K·mol of atoms) (298.15 K).", "Measured: volume 21.44 Å³/atom (diffraction)."], "ground_state": {"method": "r²SCAN+rVV10", "program": "dft", "energy_above_hull_meV_per_atom": 0, "magnetic_order": "ferromagnetic", "kind_of_order_is_decided_in_this_method": false}, "notes_on_the_results": {"notes": ["As a check, a set that samples the zone more coarsely (the 3 distinct wavevectors of a superlattice 10.4 Å across, in supercells of up to 18 atoms) gives a mean coefficient of 8.2 × 10⁻⁶/K and a mean Grüneisen parameter of 0.45, both at 300 K. Along an axis the two sets' coefficients differ by up to 1.0 × 10⁻⁶/K.", "In the coarser set of wavevectors, the Grüneisen parameters of the groups of modes differ by up to 0.02, and their mean frequencies by up to 1%.", "Modes with a negative Grüneisen parameter cancel 6% of what the rest adds to the mean coefficient. In the coarser set that share is 6%.", "In DFT the crystal has no imaginary mode at the wavevectors that were calculated for these numbers, at the volume that it has at rest. The electrons are smeared by 0.25 eV, which can hide an instability that comes from states near the Fermi level. The crystal is stable throughout the zone in the learned potential PET-OMAD, on a structure that the potential relaxed and DFT didn't. But in the learned potentials PET-MAD and PET-OMat, which relax the structure in place of DFT, the crystal has imaginary modes of 17i and 20i cm⁻¹ at rest or under a slight strain. None of the distortions that DFT tried, which a separate search in learned potentials chose and which were frozen in with nothing relaxed, lowers its energy by as much as 0.3 meV per atom. If it has a very soft mode after all, so few wavevectors miss what that adds.", "A separate calculation of its harmonic spectrum, by frozen waves, found no imaginary mode at its own wavevectors.", "The remaining notes are on the crystal's structure and ground state.", "The magnetic order is undecided, since the lowest states are too close to rank with confidence.", "The gap depends on the order: in r²SCAN+rVV10 and on the same k-points, another state, with opposed spins and no net moment, has a gap of 0.22 eV."]}, "run_times": {"this_property": ["The learned potential PET-OMat, relaxation, and quasi-harmonic phonons in supercells (6-atom unit cell): 66 s on 4 vCPUs (AMD EPYC).", "The learned potential PET-OMAD, relaxation, and quasi-harmonic phonons in supercells (6-atom unit cell): 58 s on 4 vCPUs (AMD EPYC).", "The learned potential PET-MAD, relaxation, and quasi-harmonic phonons in supercells (6-atom unit cell): 76 s on 4 vCPUs (AMD EPYC).", "The learned potential PET-OMat, search for soft phonons and shears in small supercells, with nothing relaxed (6-atom unit cell, 17 irreducible q-points): 22 s on 4 vCPUs (AMD EPYC).", "The learned potential PET-MAD, search for soft phonons and shears in small supercells, with nothing relaxed (6-atom unit cell, 17 irreducible q-points): 26 s on 4 vCPUs (AMD EPYC).", "r²SCAN+rVV10 single point, 103 runs (spin-polarised): from 14 s (6 atoms, 768 k-points) to 88 s (24 atoms, 60 k-points) on 16 vCPUs, summing to 78 min.", "r²SCAN+rVV10 single point, 12 runs (6 atoms, 784 k-points, spin-polarised): 21 to 33 s each on 4 vCPUs (AMD EPYC), summing to 5.4 min.", "Together these used 22 vCPU-hours."]}}